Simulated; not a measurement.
{"material": "amorphous Al₆₄Mg₃₆ oxide", "family": "silicate glasses and oxynitrides", "design": {"base": "Al", "second": "Mg", "second_percent": 36, "third": null, "third_percent": 0, "fourth": null, "fourth_percent": 0, "nitrogen": 0}, "nominal_atomic_percent": {"Al": 27.59, "Mg": 15.52, "O": 56.9}, "method": "One cell of this glass, which learned potentials quenched from the melt and DFT then relaxed. One cell's values scatter about the glass's. Springs kept the hot anions from pairing. So fast a quench leaves more disorder than a real glass has, and the composition may really crystallise or unmix. VASP then calculated the cells in r²SCAN+rVV10 at one k-point, without spin. A cell counts as relaxed if no force is over 0.15 eV/Å. A learned potential proposes how the ions follow a strain or a field, and directions in which it slides are pinned. That can leave one cell's modulus a fifth too high. The moduli are Voigt's averages, an upper bound. Neighbours are counted within 1.32 times the cation's usual distance to its three nearest anions, and their means are over the cations. The mean bond length averages each kind of bond's median. The formation energy is from the elements' crystals and molecules, whose runs had their own cutoff and k-meshes, with no correction. The electrons' responses are plain r²SCAN's. The spectrum is of independent electrons on a finer mesh, with the empty bands raised by HSE06's shift. Tauc's line is fitted where α is 30,000 to 200,000 per cm, and no gap is given where it ends well below the cells' lowest transitions. The index is at 633 nm, from ε∞ in a finite field, with that spectrum's dispersion.", "check_against_measurements": {"summary": "Against measurements on dense films and bulk glasses of oxides and oxynitrides, this method's mean error, and its root-mean-square error in a change, were: density 1% low and 5% (45 cases); Young's modulus 18% low and 21% (29 cases); index 1% high and 3% (34 cases); dielectric constant κ 3% low and 37% (76 cases); Tauc gap 13% low and 23% (31 cases, and 1 with no value). Over amorphous materials of all sorts, they were 1% high and 2% for 50 bond lengths, and 1% high and 13% for 53 coordination numbers. No formation energy or thermal conductivity was compared.", "properties": {"density": {"bar": "met", "least_change_taken_as_resolved": "12%"}, "Young's modulus": {"bar": "missed, with an error in a change of 21% (23% among films), against a bar of 11% and 64% for predicting no change", "least_change_taken_as_resolved": "26%"}, "refractive index": {"bar": "missed, with an error in a change of 4.1% among films, against a bar of 3.5% and 19% for predicting no change", "least_change_taken_as_resolved": "7%"}, "dielectric constant κ": {"bar": "missed, with an error in a change of 37% (45% among films), against a bar of 15% and 90% for predicting no change", "least_change_taken_as_resolved": "57%"}, "Tauc gap": {"bar": "missed, with an error in a change of 23%, against a bar of 9% and 39% for predicting no change", "least_change_taken_as_resolved": "26%"}, "mean bond length": {"bar": "missed, with an error in a change of 2.7% among films, against a bar of 2% and 22% for predicting no change", "least_change_taken_as_resolved": "4%"}, "mean coordination number": {"bar": "missed, with an error in a change of 13% (15% among films), against a bar of 10% and 69% for predicting no change", "least_change_taken_as_resolved": "17%"}}}, "atoms_in_the_cell": {"Al": 28, "Mg": 16, "O": 58}, "density_g_per_cm3": 2.976, "youngs_modulus_gpa": 113.564, "mean_coordination": 4.477, "mean_bond_length_angstrom": 1.875, "formation_energy_ev_per_atom": -3.122, "static_dielectric_constant": 9.128, "refractive_index": 1.653, "tauc_gap_ev": 5.018, "bulk_modulus_gpa": 100.792, "shear_modulus_gpa": 43.272, "electronic_dielectric_constant": 2.69, "hse06_gap_between_levels_at_gamma_ev": 5.169, "failures": [], "structure_from_the_learned_potential": {"cubic_cell_side_angstrom": 10.499, "positions_angstrom": {"Al": [[6.853, 3.061, 1.427], [4.976, 4.898, 2.349], [9.703, 0.458, 8.261], [6.954, 5.949, 6.937], [4.885, 5.374, 5.003], [2.85, 6.074, 0.523], [9.092, 7.838, 2.881], [5.105, 0.042, 5.505], [9.226, 2.049, 2.947], [8.633, 7.323, 0.043], [1.88, 3.736, 9.158], [0.591, 8.32, 4.926], [2.059, 6.164, 3.607], [1.227, 9.536, 7.27], [8.335, 3.287, 6.918], [7.288, 6.086, 2.572], [6.923, 0.645, 7.555], [3.302, 8.183, 9.021], [7.425, 10.27, 10.246], [3.876, 1.88, 1.635], [1.179, 0.943, 1.501], [9.808, 4.766, 4.269], [4.761, 9.677, 0.753], [0.858, 0.799, 4.481], [6.25, 0.597, 2.825], [4.008, 7.674, 6.019], [5.43, 3.175, 6.673], [2.204, 0.664, 9.157]], "Mg": [[5.865, 7.036, 10.459], [4.29, 5.244, 8.176], [3.352, 2.839, 4.864], [9.646, 7.626, 7.691], [5.703, 8.239, 3.561], [6.896, 4.565, 9.402], [9.425, 2.322, 10.241], [0.567, 8.653, 10.357], [6.541, 8.29, 7.965], [2.894, 9.285, 3.35], [1.841, 5.767, 6.435], [4.862, 2.087, 9.579], [8.411, 10.112, 5.118], [0.872, 3.837, 1.635], [0.503, 2.749, 6.67], [9.93, 4.834, 8.818]], "O": [[7.776, 3.255, 0.016], [2.223, 2.394, 1.639], [3.269, 6.464, 4.937], [6.016, 6.25, 8.59], [8.911, 6.085, 3.412], [7.951, 7.384, 6.92], [7.476, 6.149, 0.674], [4.554, 5.963, 1.002], [1.544, 7.851, 3.549], [4.629, 1.708, 5.863], [3.381, 7.124, 7.601], [1.337, 0.008, 0.045], [4.805, 8.579, 9.845], [0.416, 3.712, 10.185], [8.129, 4.767, 7.872], [9.896, 3.657, 2.937], [7.504, 8.532, 9.794], [5.613, 6.248, 3.492], [3.938, 4.33, 6.328], [1.152, 9.904, 5.535], [5.557, 6.911, 6.03], [4.602, 1.163, 3.049], [1.094, 4.377, 7.672], [6.498, 10.185, 4.317], [9.776, 6.681, 9.393], [4.052, 4.234, 3.669], [1.568, 0.153, 3.003], [0.888, 5.415, 4.675], [1.565, 2.222, 5.122], [6.416, 10.313, 1.221], [7.479, 1.852, 2.587], [2.726, 9.658, 8.256], [9.503, 8.675, 4.341], [6.704, 4.419, 2.449], [10.083, 1.6, 1.502], [9.405, 3.751, 5.64], [8.961, 0.455, 9.863], [4.37, 8.852, 2.217], [5.102, 3.004, 1.011], [5.415, 3.563, 8.435], [9.712, 8.094, 1.241], [8.482, 10.455, 7.065], [10.434, 9.221, 8.456], [1.967, 5.518, 1.955], [9.435, 2.378, 8.027], [0.839, 7.65, 6.549], [7.369, 7.916, 2.625], [2.946, 5.012, 9.63], [2.267, 7.599, 10.311], [9.6, 1.005, 4.298], [4.02, 9.173, 5.065], [3.927, 0.653, 0.3], [6.368, 0.743, 9.203], [6.389, 4.564, 5.866], [2.855, 2.276, 9.052], [5.844, 9.881, 6.959], [6.981, 2.184, 6.729], [0.935, 0.856, 7.797]]}}, "structure_relaxed_by_dft": {"cubic_cell_side_angstrom": 10.496, "positions_angstrom": {"Al": [[6.857, 3.06, 1.427], [4.981, 4.881, 2.346], [9.704, 0.452, 8.264], [6.953, 5.945, 6.928], [4.885, 5.374, 4.996], [2.854, 6.081, 0.526], [9.087, 7.834, 2.881], [5.098, 0.046, 5.494], [9.214, 2.048, 2.954], [8.631, 7.319, 0.038], [1.878, 3.741, 9.16], [0.594, 8.32, 4.925], [2.053, 6.176, 3.607], [1.235, 9.543, 7.269], [8.334, 3.282, 6.921], [7.282, 6.087, 2.571], [6.926, 0.645, 7.548], [3.301, 8.186, 9.013], [7.423, 10.262, 10.24], [3.871, 1.881, 1.639], [1.171, 0.946, 1.502], [9.803, 4.765, 4.27], [4.757, 9.674, 0.75], [0.854, 0.802, 4.484], [6.254, 0.584, 2.82], [4.002, 7.671, 6.012], [5.424, 3.172, 6.67], [2.21, 0.671, 9.16]], "Mg": [[5.869, 7.039, 10.456], [4.287, 5.239, 8.176], [3.33, 2.866, 4.899], [9.652, 7.622, 7.684], [5.7, 8.229, 3.557], [6.887, 4.563, 9.399], [9.42, 2.316, 10.242], [0.562, 8.654, 10.354], [6.544, 8.283, 7.944], [2.903, 9.298, 3.34], [1.84, 5.766, 6.438], [4.861, 2.085, 9.577], [8.405, 10.096, 5.116], [0.872, 3.845, 1.639], [0.503, 2.743, 6.679], [9.925, 4.831, 8.82]], "O": [[7.775, 3.257, 0.011], [2.217, 2.397, 1.631], [3.273, 6.457, 4.927], [6.012, 6.246, 8.586], [8.907, 6.083, 3.415], [7.958, 7.375, 6.91], [7.475, 6.146, 0.671], [4.56, 5.952, 0.998], [1.557, 7.865, 3.55], [4.623, 1.714, 5.86], [3.38, 7.124, 7.596], [1.332, 0.014, 0.045], [4.804, 8.575, 9.84], [0.414, 3.711, 10.189], [8.124, 4.761, 7.874], [9.898, 3.655, 2.94], [7.502, 8.524, 9.782], [5.614, 6.241, 3.486], [3.928, 4.335, 6.332], [1.142, 9.907, 5.539], [5.553, 6.909, 6.028], [4.6, 1.129, 3.032], [1.09, 4.378, 7.674], [6.496, 10.18, 4.318], [9.774, 6.677, 9.385], [4.076, 4.211, 3.679], [1.568, 0.164, 3.006], [0.886, 5.422, 4.675], [1.555, 2.226, 5.133], [6.414, 10.303, 1.214], [7.473, 1.847, 2.584], [2.732, 9.667, 8.259], [9.502, 8.67, 4.341], [6.714, 4.416, 2.446], [10.068, 1.589, 1.508], [9.401, 3.758, 5.646], [8.963, 0.447, 9.865], [4.371, 8.834, 2.209], [5.101, 3.008, 1.02], [5.409, 3.561, 8.434], [9.708, 8.088, 1.239], [8.484, 10.448, 7.063], [10.441, 9.214, 8.453], [1.974, 5.519, 1.96], [9.429, 2.374, 8.031], [0.85, 7.648, 6.546], [7.363, 7.917, 2.624], [2.94, 5.023, 9.626], [2.269, 7.603, 10.308], [9.592, 1.001, 4.302], [4.02, 9.17, 5.056], [3.926, 0.657, 0.295], [6.366, 0.74, 9.196], [6.376, 4.561, 5.864], [2.854, 2.286, 9.047], [5.847, 9.88, 6.947], [6.978, 2.186, 6.731], [0.934, 0.861, 7.8]]}}, "run_times": ["melt and quench on the learned potential PET-MAD-S 1.6 (with VASP's single points, to correct its pressure), 6 runs (100 to 102 atoms): 5,595 to 12,747 s each on 4 vCPUs (AMD EPYC, Intel Xeon).", "r²SCAN+rVV10 relaxation in VASP, 6 runs (100 to 102 atoms): 162 to 537 s each on 16 vCPUs (AMD EPYC, Intel Xeon).", "r²SCAN response to a field in VASP, 4 runs (100 to 102 atoms): 729 to 1,012 s each on 16 vCPUs (AMD EPYC).", "r²SCAN+rVV10 force constants in VASP, 4 runs (100 to 102 atoms): 586 to 1,069 s each on 16 vCPUs (AMD EPYC).", "r²SCAN+rVV10 elastic constants in VASP, 6 runs (100 to 102 atoms): 600 to 1,106 s each on 16 vCPUs (AMD EPYC).", "HSE06 levels in VASP, 4 runs (100 to 102 atoms): 93 to 150 s each on 16 vCPUs (AMD EPYC, Intel Xeon).", "r²SCAN optical spectrum in VASP, 4 runs (100 to 102 atoms): 496 to 605 s each on 16 vCPUs (AMD EPYC)."]}